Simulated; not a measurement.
{"formula": "PbN2Br2", "space_group": "C2/m", "property": "effective masses", "method": {"name": "r²SCAN+rVV10 without spin–orbit coupling or phonons, as the bare bands' conductivity masses, averaged over each edge's carriers at 300 K", "program": "The DFT code and BoltzTraP2 26.3.1"}, "notes": ["The layers lie in the ab plane.", "A carrier's mass is the harmonic mean over directions.", "The distance to the next band is the least at one k-point, among the states within 0.1 eV of the edge.", "Spin–orbit coupling on its heavy atoms can change the masses markedly.", "Values are capped at 50 mₑ. A heavier mass is only rough, and the interpolation's noise can make it far too light.", "Coordinates of k are in the reciprocal axes of the conventional cell.", "The remaining notes are on the crystal's structure and ground state.", "Without spin–orbit coupling, the gap in r²SCAN+rVV10 of a halide of Tl or Pb is typically about 10% too narrow.", "With spin–orbit coupling a gap in r²SCAN+rVV10 is usually too narrow, so it needn't be nearer the real one than the gap without."], "caution": "Some of these results are doubtful; see the notes after them.", "structure": {"cell": {"a": 7.557, "b": 4.396, "c": 9.453, "beta": 99.32}, "sites": [["Pb", "2a", 0, 0, 0], ["N", "4i", 0.0579, 0, 0.472], ["Br", "4i", 0.3707, 0, 0.1806]], "relaxed_in": "r²SCAN+rVV10", "starting_structure": "a calculated one from the Alexandria database"}, "values": {"electron_mass_mₑ": 0.52, "electron_masses_by_direction_mₑ": {"along b": 0.35, "along a": 0.36, "normal to the ab plane": 15}, "electron_mass_within_layers_mₑ": 0.35, "electron_density_of_states_mass_mₑ": 0.93, "effective_density_of_conduction_states_at_300_K_per_cm3": 2.2e+19, "conduction_bottom_at": "zone-boundary point k = (0, 0, 0.5)", "distance_to_the_next_conduction_band_eV": 1.44, "hole_mass_mₑ": 3.1, "hole_masses_by_direction_mₑ": {"along a": 1.8, "along b": 2.5, "normal to the ab plane": "over 50"}, "hole_mass_within_layers_mₑ": 2.1, "hole_density_of_states_mass_mₑ": 8.7, "effective_density_of_valence_states_at_300_K_per_cm3": 6.4e+20, "valence_top_at": "near k = (0.02, 0.64, −0.5)", "distance_to_the_next_valence_band_eV": 0.87}, "ground_state": {"method": "r²SCAN+rVV10", "program": "dft", "energy_above_hull_meV_per_atom": 37, "magnetic_order": "none"}, "notes_on_the_results": {"notes": ["Holes, whose edge lies at a point near k = (0.02, 0.64, −0.5): 1.83 mₑ along a, 2.46 along b and 130 normal to the ab plane, with a harmonic mean of 3.13. Within the layers the mass runs from 1.83 mₑ along a to 2.46 along b, with a harmonic mean of 2.10. Their density-of-states mass, with all bands and valleys, is 8.70 mₑ. At the edge's own wavevector, the next band lies 1.12 eV lower. Among the states within 0.1 eV of the edge, that vertical distance falls to about 0.87 eV."], "on_the_method": {"known_error": "We have no test on bands as narrow as its holes', whose masses depend strongly on the functional, and whose real carriers often hop as small polarons."}}, "run_times": {"this_property": ["r²SCAN+rVV10 single point with band energies, 2 runs (5 atoms, 72 k-points): 9 s (bands at 1 k-point) and 22 s (bands at 107 k-points) on 4 vCPUs (Intel Xeon).", "r²SCAN+rVV10 single point with band energies, 4 runs (5 atoms, 72 k-points): from 8 s (bands at 320 k-points) to 13 s (bands at 261 k-points) on 16 vCPUs (Intel Xeon), summing to 40 s.", "BoltzTraP2, band interpolation and Boltzmann transport (5 atoms, 2 bands, 609 irreducible k-points): 6 s on 4 vCPUs (AMD EPYC).", "Together these used 13 vCPU-minutes."]}}